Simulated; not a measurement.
{"formula": "BiCuMg30O32", "space_group": "P4/mmm", "property": "relaxed structure and formation energy", "method": {"name": "r²SCAN", "program": "dft", "known_error": "On oxides and halides in our tests, it missed measured formation enthalpies by 0.07 eV per atom and volumes by 1% on average. Its competing phases and elements may have used any of our builds. Put on one zero, their energies agreed within 0.13 meV per atom in nine of ten, but about one magnetic run in fifty ended in another state."}, "notes": ["A learned potential took the relaxation's first steps, and DFT finished it. No distortion of lower symmetry was looked for, except any that an order of spins or orbitals brings, so the crystal may be unstable against one.", "The values with spin–orbit coupling rest on a further run, with no atom moved. All the others leave it out.", "The hull is built from a list of measured and predicted phases of these elements, in the same method. Most of those were relaxed by a learned potential and then loosely by DFT, which in a few left the potential's cell as it was.", "In our tests the cohesive energies of 22 transition metals missed by 0.4 eV per atom on average, and a compound carries its elements' errors in proportion.", "Without spin–orbit coupling, which lowers free atoms of Tl, Pb, Bi and Po, the cohesive energy is too high.", "A label such as Mg1 counts that element's sites, in the structure's order.", "Our list of phases has no other structure of this formula, so none was compared.", "The relaxed crystal is itself among the listed phases, one from the Materials Project.", "r²SCAN binds monovalent Cu in oxides too weakly against divalent Cu and the metal, by about 0.1 eV for each Cu atom in our test against measurement. So it makes Cu₂O unstable against CuO and Cu, though the real one is stable.", "r²SCAN puts Cu's and Ag's filled d levels too high, so such a compound's gap is typically 0.8 to 1.5 eV too narrow, and can close.", "With spin–orbit coupling a gap in r²SCAN is usually too narrow, so it needn't be nearer the real one than the gap without."], "caution": "Some of these results are doubtful; see the notes after them.", "structure": {"cell": {"a": 8.514, "c": 8.513}, "sites": [["Bi", "1a", 0, 0, 0], ["Cu", "1c", 0.5, 0.5, 0], ["Mg", "1b", 0, 0, 0.5], ["Mg", "1d", 0.5, 0.5, 0.5], ["Mg", "2e", 0, 0.5, 0.5], ["Mg", "2f", 0, 0.5, 0], ["Mg", "4j", 0.2608, 0.2608, 0], ["Mg", "4k", 0.252, 0.252, 0.5], ["Mg", "8s", 0.2586, 0, 0.2567], ["Mg", "8t", 0.2537, 0.5, 0.2488], ["O", "2g", 0, 0, 0.2672], ["O", "2h", 0.5, 0.5, 0.2642], ["O", "4i", 0, 0.5, 0.2545], ["O", "4l", 0.2658, 0, 0], ["O", "4m", 0.2516, 0, 0.5], ["O", "4n", 0.2388, 0.5, 0], ["O", "4o", 0.2483, 0.5, 0.5], ["O", "8r", 0.2493, 0.2493, 0.2492]], "relaxed_in": "r²SCAN", "before_relaxation": {"source": "a calculated one from the Materials Project", "space_group": "P4/mmm", "cell": {"a": 8.612, "c": 8.611}, "sites": [["Bi", "1a", 0, 0, 0], ["Cu", "1c", 0.5, 0.5, 0], ["Mg", "1b", 0, 0, 0.5], ["Mg", "1d", 0.5, 0.5, 0.5], ["Mg", "2e", 0, 0.5, 0.5], ["Mg", "2f", 0, 0.5, 0], ["Mg", "4j", 0.2602, 0.2602, 0], ["Mg", "4k", 0.2514, 0.2514, 0.5], ["Mg", "8s", 0.2581, 0, 0.2565], ["Mg", "8t", 0.2533, 0.5, 0.2481], ["O", "2g", 0, 0, 0.267], ["O", "2h", 0.5, 0.5, 0.2637], ["O", "4i", 0, 0.5, 0.2539], ["O", "4l", 0.2655, 0, 0], ["O", "4m", 0.2511, 0, 0.5], ["O", "4n", 0.2382, 0.5, 0], ["O", "4o", 0.2479, 0.5, 0.5], ["O", "8r", 0.2486, 0.2486, 0.2488]]}}, "values": {"formation_energy_eV_per_atom": -2.781, "energy_above_hull_meV_per_atom": 70, "cohesive_energy_eV_per_atom": 5.1, "band_gap_eV": 1.94, "density_g_per_cm3": 4.07, "volume_Å3_per_atom": 9.64, "magnetic_order": "none", "formation_energy_with_spin_orbit_eV_per_atom": -2.773, "band_gap_with_spin_orbit_eV": 1.53, "dimensions_of_bonding": 3, "is_polar": false, "nearest_neighbours_Å": {"Mg–O": 1.98, "Cu–O": 2.22, "Bi–O": 2.26}, "neighbours": {"Bi": "6 O (4 at 2.26 and 2 at 2.28 Å) [BiO₆ octahedron]", "Cu": "6 O (4 at 2.22 and 2 at 2.25 Å) [CuO₆ octahedron]", "Mg1, Mg2 and Mg3": "6 O at 1.98 to 2.14 Å [MgO₆ octahedron]", "Mg4": "6 O (2 at 1.99, 2 at 2.03 and 2 at 2.17 Å) [MgO₆ octahedron]", "Mg5, Mg6, Mg7 and Mg8": "6 O at 2.05 to 2.22 Å [MgO₆ octahedron, angles 84 to 100°]", "O1 and O4": "5 Mg at 1.98 to 2.22 Å and 1 Bi at 2.26 to 2.28 Å", "O2 and O6": "5 Mg at 2.01 to 2.12 Å and 1 Cu at 2.22 to 2.25 Å", "O3, O5, O7 and O8": "6 Mg at 2.06 to 2.17 Å"}, "shortest_distances_of_other_pairs_Å": {"Cu–Mg": 2.88, "Mg–Mg": 2.92, "Bi–Mg": 3.1}, "lowest_mixture_of_other_formulas": [{"formula": "MgO", "space_group": "Fm-3m", "share_of_atoms": 0.938, "formation_energy_eV_per_atom": -2.973, "structure_is_from": "the Materials Project"}, {"formula": "Bi2CuO4", "space_group": "P4/ncc", "share_of_atoms": 0.055, "formation_energy_eV_per_atom": -1.162, "structure_is_from": "the Materials Project"}, {"formula": "Cu", "share_of_atoms": 0.008}], "energy_above_that_mixture_meV_per_atom": 70}, "notes_on_the_results": {"notes": ["Through its 6 O, Bi shares edges with 12 Mg, and corners with 6 Mg. Through its 6 O, Cu shares edges with 12 Mg, and corners with 6 Mg. Through its 6 O, each Mg shares edges with 0 to 1 Bi, 0 to 1 Cu and 10 to 12 Mg, and corners with 0 to 2 Bi, 0 to 2 Cu and 2 to 6 Mg (Mg–O–Mg 170 to 180°).", "The formation energy is relative to rhombohedral Bi, fcc Cu, hcp Mg and O₂ molecules.", "No moments survive from a start with parallel spins.", "Whether the band gap is direct is left open, since the calculated cell is nearly 32 copies of a smaller one, whose bands it folds together.", "Its band edges weren't searched for again with spin–orbit coupling, so its gap with that may be too wide."]}, "run_times": {"relaxation_and_ground_state": ["The learned potential PET-MAD, first guess at the structure, which DFT may not use (64 atoms): 14 s on 4 vCPUs (AMD EPYC).", "r²SCAN single point, 3 runs (64 atoms): from 37 s (3×3×3 k-mesh, spin-polarised) to 67 s (54 k-points) on 4 vCPUs (Intel Xeon), summing to 2.4 min.", "r²SCAN relaxation (64 atoms, 3×3×3 k-mesh, 4 steps): 35 s on 4 vCPUs (Intel Xeon Platinum 8375C).", "r²SCAN single point with band energies, 2 runs (64 atoms, 3×3×3 k-mesh): 19 s (bands at 22 k-points) and 51 s (bands at 53 k-points) on 16 vCPUs (Intel Xeon).", "r²SCAN+SOC single point with band energies (64 atoms, 3×3×3 k-mesh, bands at 12 k-points): 1.8 min on 16 vCPUs (Intel Xeon).", "Together these used 61 vCPU-minutes."]}}